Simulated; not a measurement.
{"step": "SiHOH* → SiOH* + H*", "face": "Mo(321)", "about": "Part of a network of reactions for the thermal atomic layer deposition of Mo on itself. The slab was cut from the crystal at rev-vdW-DF2's lattice (a = 3.149 Å), and is 8.2 Å thick, with its lowest 45% of atoms held. It has narrow (110) terraces, between close-packed steps. In rev-vdW-DF2's tests of this slab with Cl, CO and an adatom, a finer k-mesh than the energies' moved an energy of adsorption by up to 0.02 eV (0.9%), a wider cell (where the site was the same) by 0.010 eV (0.5%), and more held layers by 0.007 eV (0.4%), where the percentages are of those energies' mean size.", "method": "Plane-wave PAW DFT in our DFT code. rev-vdW-DF2 made the structures and vibrations, from starts that learned potentials proposed, and r²SCAN+rVV10, optB88-vdW and RPBE are single points on those structures. optB88-vdW is close kin to rev-vdW-DF2, so their agreement shows little, and RPBE has no dispersion, so it binds large fragments too weakly. A star marks what is adsorbed. Each fragment is alone in its cell on a clean face, where a film that grows is crowded and rough. Energies are electronic, with no zero-point energy unless they say so. The slab is Mo66, with its lowest 30 atoms held, in a cell of 1.11 nm² by 25 Å, with a dipole correction. Its k-mesh is 2×2 shifted for structures and 3×3 for energies, which are extrapolated from a Gaussian smearing of 0.2 eV. Each energy had a search for lower electronic states. rev-vdW-DF2's also tested for a magnet, and the other methods have spin only where it found one. Wavenumbers are with the slab held still, so by the reduced mass the stretch of a bond to one of its atoms is too low, by up to about half where that atom is much the lighter. Reactants and products are each at their lowest found, and apart, from runs that aren't among those timed here. Atoms count as bonded within 1.22 times the sum of their covalent radii plus 0.1 Å, and hollows of different stacking aren't told apart.", "search": "The learned potential PET-MAD began 18 scans and 40 guesses with the bonds half made, and refined the lowest, which it also tried at 24 other places. Another learned potential climbed from 32 copies of the lowest tops. DFT tried 3 of the lowest paths, and a lower one may exist. Moves between sites and conformers are taken to be faster than the step. One calculator jumped between all these structures, which is the likely cause of any warning on its trajectory's energy.", "known_errors": ["Against 15 barriers of small molecules on Ru, Rh, Ir and NiAl, derived from measurements (three are those of functionals that match molecular beams, one of them RPBE), the mean absolute error was 0.41 eV (46% of the mean size) in rev-vdW-DF2, 0.50 (55%) in r²SCAN+rVV10, 0.35 (39%) in optB88-vdW and 0.16 (18%) in RPBE. On average rev-vdW-DF2 put the 7 from the gas 0.56 eV (77%) too low, the 5 splittings on the surface 0.29 eV (31%) too low and the 3 recombinations 0.28 eV (22%) too high. In rev-vdW-DF2, 29 differences between them of over 0.2 eV (0.87 on average) were 58% off, and 86% had the right sign. So rev-vdW-DF2 missed our pass mark (0.2 eV and 25%, with differences under 50% off and 85% right in sign). RPBE met it. Trends between faces are barely tested. No measured case had a halogen, a precursor or a large ligand, or was on Mo or a silicide.", "A random 162 steps were searched again on PET-MAD alone, about three times as hard and from another seed. In rev-vdW-DF2 its top was over 0.1 eV lower (about 14% of a typical barrier) in 24, and that much higher in 11. Only 10 of the lower ones were converged saddles that lead to the products, and those were at most 0.5 eV lower.", "As a test of the program alone, VASP made r²SCAN+rVV10 single points on the same structures for 1099 steps of smaller fragments without spin. Its barriers differed from our DFT code's by a mean 0.004 eV (0.6% of their mean size), and by at most 0.03."], "outcome": "The top is a saddle that was converged on DFT's forces, with a negative curvature along its mode. DFT relaxations from its two sides gave the structures before and after it. Those could stop at 0.05 eV/Å, so either may be a shelf and no true minimum.", "top_above_the_reactants_eV": {"rev-vdW-DF2": 0.03, "r²SCAN+rVV10": 0.02, "optB88-vdW": 0.03, "RPBE": 0.01, "range": "0.02 eV, of values near zero (0.01 eV without RPBE)"}, "reaction_energy_eV": {"rev-vdW-DF2": -0.49, "r²SCAN+rVV10": -0.55, "optB88-vdW": -0.48, "RPBE": -0.38, "range": "0.17 eV, 36% of their mean size (0.07 eV without RPBE)", "signs": "agree"}, "rates": {"about": "By transition-state theory, at kT/h over the highest in free energy of the top and the two sides, with no tunnelling, diffusion or count of equivalent paths. Where two fragments meet, a constant is per site, and is to be multiplied by both coverages. The adsorbate's atoms vibrate harmonically on a rigid slab, with imaginary modes and those under 50 cm⁻¹ raised to that, which understates the entropy of what is loosely bound.", "°C": [200, 300, 400], "forward": {"rev-vdW-DF2_zero_point_change_to_the_top_eV": -0.05, "rev-vdW-DF2_prefactor_over_the_top_at_300_°C_per_s": "7.6e+12", "log10_rate_constant_per_s": {"rev-vdW-DF2": [13.0, 13.1, 13.1], "r²SCAN+rVV10": [13.0, 13.1, 13.1], "optB88-vdW": [13.0, 13.0, 13.1], "RPBE": [13.0, 13.1, 13.1], "range": [0.0, 0.1, 0.0], "range_without_RPBE": [0.0, 0.1, 0.0]}}, "backward": {"rev-vdW-DF2_zero_point_change_to_the_top_eV": -0.05, "rev-vdW-DF2_prefactor_over_the_top_at_300_°C_per_s": "1.7e+13", "log10_rate_constant_per_s": {"rev-vdW-DF2": [8.1, 9.1, 9.8], "r²SCAN+rVV10": [7.4, 8.6, 9.4], "optB88-vdW": [8.1, 9.1, 9.8], "RPBE": [9.3, 10.1, 10.7], "range": [1.9, 1.5, 1.3], "range_without_RPBE": [0.7, 0.5, 0.4]}}}, "in_rev-vdW-DF2": {"apart": {"SiHOH*": "Si to 6 Mo; H to 1 Mo", "H*": "H to 2 Mo", "SiOH*": "O to 1 Mo; Si to 5 Mo"}, "along_the_path": {"before": {"eV_against_the_top_on_the_structures_mesh": -0.03, "parting_Si3–H4_Å": 1.74, "bonded": "Si to 6 Mo; H to 1 Mo"}, "top": {"eV_against_the_top_on_the_structures_mesh": 0.0, "parting_Si3–H4_Å": 1.94, "bonded": "Si to 5 Mo; H to 1 Mo"}, "after": {"eV_against_the_top_on_the_structures_mesh": -0.54, "parting_Si3–H4_Å": 3.39, "bonded": "Si to 6 Mo; H to 2 Mo"}}, "at_the_top": {"bonds_to_the_slab_Å": {"Si3–Mo(s)": [2.53, 2.58, 2.62, 2.79, 3.14], "H4–Mo(s)": [1.81]}, "own_bonds_Å": {"O1–H2": 0.97, "O1–Si3": 1.67}, "bader_charge_e": -0.49, "bader_charges_e": {"O1": -1.38, "H2": 0.56, "Si3": 0.72, "H4": -0.39}, "work_function_eV": {"clean": 4.45, "with_it": 4.66}, "d_band_centre_of_the_bonded_atoms_when_clean_eV": -0.19, "largest_move_of_a_slab_atom_Å": 0.08, "wavenumbers_cm-1": "376i 85 147 188 224 247 307 475 794 841 1577 3659", "structure_Å": "O1 0.00 0.00 2.37; H2 0.45 0.85 2.49; Si3 -0.01 -0.52 0.78; H4 0.07 -2.33 1.44; Mo(s) -1.09 -0.03 -1.51; Mo(s) 0.97 -1.91 -1.43; Mo(s) 1.89 0.50 -0.71; Mo(s) -1.04 -2.71 0.07; Mo(s) -3.05 -0.82 0.02"}}, "run_times": ["a search for a fragment's poses with the learned potential PET-MAD (70 atoms): 172 s on 16 vCPUs (AMD EPYC).", "a search for a step's saddles with the learned potential PET-MAD (70 atoms): 347 s on 16 vCPUs (AMD EPYC).", "rev-vdW-DF2 search for a saddle and its ends in our DFT code, with the learned potential PET-MAD choosing the steps (70 atoms): 1,939 s on 16 vCPUs (AMD EPYC).", "rev-vdW-DF2 relaxation of a slab in our DFT code (66 atoms): 29 s on 16 vCPUs (AMD EPYC).", "rev-vdW-DF2 single point on a slab in our DFT code, with a search for lower electronic states, 3 runs (66 to 70 atoms): 16 to 528 s each on 16 vCPUs (AMD EPYC, Intel Xeon).", "r²SCAN+rVV10 single point on a slab in our DFT code, with a search for lower electronic states, 2 runs (66 to 70 atoms): 117 to 140 s each on 16 vCPUs (AMD EPYC).", "optB88-vdW single point on a slab in our DFT code, with a search for lower electronic states, 2 runs (66 to 70 atoms): 36 to 70 s each on 16 vCPUs (AMD EPYC).", "RPBE single point on a slab in our DFT code, with a search for lower electronic states, 2 runs (66 to 70 atoms): 34 to 64 s each on 16 vCPUs (AMD EPYC).", "searches for saddles and their ends with a learned potential, and not DFT (70 atoms): 18 s on one shared H100.", "rev-vdW-DF2 force constants of an adsorbate by finite differences in our DFT code (70 atoms): 466 s on 16 vCPUs (Intel Xeon)."]}